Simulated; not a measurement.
{"formula": "BaSrIrSi", "space_group": "R3m", "property": "electric field gradients and quadrupole couplings", "method": {"name": "r²SCAN+rVV10", "program": "dft", "known_error": "These runs use's own PAW data, which differ from the ground state's."}, "notes": ["The gradients are for atoms at rest. Vzz is the tensor's principal value of largest size. A coupling is the size of eQVzz/h, for the isotope's tabulated quadrupole moment Q (Stone, IAEA, INDC(NDS)-0833, 2021).", "Spin–orbit coupling is left out, which can move the gradients at and beside Ir. In our tests it moved some heavy elements' by next to nothing, and Bi's in Bi₂Se₃ by over half."], "caution": "Some of these results are doubtful; see the notes after them.", "structure": {"cell": {"a": 4.176, "c": 26.054}, "sites": [["Ba", "3a", 0, 0, 0], ["Sr", "3a", 0, 0, 0.1696], ["Ir", "3a", 0, 0, 0.7535], ["Si", "3a", 0, 0, 0.4218]], "relaxed_in": "r²SCAN+rVV10", "starting_structure": "a calculated one from the Alexandria database"}, "values": {"sites": {"Ba": {"Vzz_1e21_V_per_m2": -14.0, "asymmetry": 0.0, "isotope": "137Ba", "quadrupole_coupling_size_MHz": 80.0, "highest_NQR_line_MHz": 40.0}, "Sr": {"Vzz_1e21_V_per_m2": -3.51, "asymmetry": 0.0, "isotope": "87Sr", "quadrupole_coupling_size_MHz": 25.9, "highest_NQR_line_MHz": 4.32}, "Ir": {"Vzz_1e21_V_per_m2": 22.4, "asymmetry": 0.0, "Vzz_axis": "along c", "isotope": "191Ir", "quadrupole_coupling_size_MHz": 442, "highest_NQR_line_MHz": 221}, "Si": {"Vzz_1e21_V_per_m2": 4.36, "asymmetry": 0.0}}}, "ground_state": {"method": "r²SCAN+rVV10", "program": "dft", "energy_above_hull_meV_per_atom": null, "magnetic_order": "none"}, "notes_on_the_results": {"notes": ["By Löwdin's projections in the DFT code, Ir's d orbitals hold 8.15 electrons, and dxy + dx²−y² − (dxz + dyz)/2 − dz² is −0.10, with z along the axis of Vzz. These counts move charge from anions to cations, so they compare only between sites with like neighbours, and to about 0.03 electron. A positive imbalance makes Vzz more positive, but uneven p orbitals, which aren't counted, often outweigh it.", "The gradient at Ir is less sure than the known error says.", "At Ba, Sr and Si, a coarser mesh of k-points may change the gradient by up to a quarter, or by 0.04 × 10²¹ V/m² where it is small.", "The remaining notes are on the crystal's structure and ground state.", "We don't give the energy above the hull, which is in doubt."]}, "run_times": {"this_property": ["r²SCAN+rVV10 single point with electric field gradients (4 atoms, 10,584 k-points): 2.0 min on 4 vCPUs (Intel Xeon).", "r²SCAN+rVV10 single point with electric field gradients on a coarser k-mesh as a check (4 atoms, 3,200 k-points): 28 s on 4 vCPUs (Intel Xeon).", "r²SCAN+rVV10 single point (4 atoms, 2,000 k-points): 37 s on 4 vCPUs (AMD EPYC).", "Together these used 13 vCPU-minutes."]}}